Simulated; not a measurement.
{"material": "amorphous SiO₂/largely crystalline HfO₂ with an oxide layer of 50% Cs and 50% Tl", "family": "dipole layers between amorphous silica and largely crystalline hafnia", "design": {"dopant": "Tl", "codopant": "Cs", "share": 50}, "added_cations_1e14_per_cm2": {"Cs": 3.63, "Tl": 3.63}, "method": "Learned potentials made this structure. NEP89 quenched the two films, and PET-MAD relaxed them, and then, with every mass set to 25 u, melted the middle of the stack at 5000 K, held it at 3200 K for 4.5 ps, cooled it to 1400 K in 9 ps and then to 100 K, and relaxed it. r²SCAN at 500 eV (PAW, Γ point, dipole correction) then relaxed it for up to 12 steps, towards 0.12 eV/Å. Atoms tagged 0 stayed where the potentials put them, and those tagged 2 moved as one body. The undoped stacks' and crystalline oxides' values were calculated beforehand in the DFT code, with the same PAW files. A threshold shift is the vacuum step of a blank, which is the same stack with a layer of HfO₂, less this stack's.", "check_against_measurements": "This method missed its check: for six elements, differences between mean shifts were 0.32 V off, where 0.25 was allowed and predicting no change gives 0.44. That supports a large change's direction, and not its size. The other quantities are unchecked. No measured shift was compared for Cs. No measured shift was compared for Tl.", "limits": "There is no silicon channel, gate metal or fixed charge, and the layer was put at the interface by hand. The potentials have no explicit long-range electrostatics. PET-MAD's energies favour large dipoles more than r²SCAN's do, so it probably exaggerates differences between layers. The slab's free faces can set its gap. The melt's height is fixed by an assumed volume for each oxide, which the added thickness mostly repeats.", "note": "This is one small glass. Its step scatters from glass to glass by 0.6 to 1.2 V, depending on the layer, so only the mean of many is a prediction. A state's shares are as the DFT code divides it among the atoms, and another division would give other shares.", "zero_of_the_shifts": "The blank only adds HfO₂ to HfO₂, which should shift nothing, yet its vacuum step lies 0.26 ± 0.05 V from that of the stack with no layer, for an unknown cause. So the zero of these shifts is unsure by about that much, and those from the blank were mostly more negative than the measured ones.", "threshold_shift_of_all_cells_V": {"mean": -1.722, "standard_error": 0.103, "cells": 122, "mean_from_the_stack_with_no_layer": -1.457}, "r2SCAN": {"vacuum_step_hafnia_less_silica_eV": 0.599, "slab_gap_eV": 2.87, "highest_filled_state_shares": {"Si": 0.0, "O": 0.86, "Hf": 0.04, "Cs": 0.0, "Tl": 0.11}, "lowest_empty_state_shares": {"Si": 0.35, "O": 0.62, "Hf": 0.0, "Cs": 0.01, "Tl": 0.02}, "threshold_shift_V": -2.681, "largest_force_left_eV_per_angstrom": 0.107, "dopants": {"Cs": {"effective_coordination_number": 6.15, "oxygen_bond_angstrom": 3.089, "share_of_its_oxygens_on_Si": 0.79, "share_of_its_oxygens_on_Hf": 0.46}, "Tl": {"effective_coordination_number": 4.36, "oxygen_bond_angstrom": 2.675, "share_of_its_oxygens_on_Si": 0.61, "share_of_its_oxygens_on_Hf": 0.5}}, "Si_O_Si_bridges": 43, "oxygens_on_one_Si": 10, "O_O_bonds": 0}, "structure_from_the_learned_potentials": {"cell_angstrom": [10.5, 10.5, 30.0], "elements": "Si Si Si O O Si O Si O O O O O Si O Si O Si O O O Si O O Si O O O O O Si Si Si O Si Si O Si O O O O Si O Si O O O O O Si Si O O O Si Si O O O Si O O Si O O O O O O O O Hf O O O Hf O O O O O O O O O O O Hf Hf O O O O Hf O Hf Hf Hf Hf Hf O O O O Hf O Hf O Hf Hf O O O O Hf O O Hf O Hf Hf Hf O O Hf Hf O Hf Hf O O O O Hf O O O O O O O O O Cs Tl O O Cs Cs O Cs Tl O Tl Tl", "tags": "100000100111101010100010000011111100110000011010001111111110111101101000122212212212222111111221112121211212122211211122211221112212212111221221111111111111", "positions_angstrom": [[5.211, 10.046, 12.612], [4.351, 6.326, 8.951], [2.448, 8.462, 8.102], [2.838, 4.144, 6.262], [7.627, 9.33, 5.404], [5.653, 1.527, 7.852], [5.089, 0.856, 9.178], [7.677, 0.293, 6.099], [6.146, 0.677, 6.532], [0.718, 2.32, 11.02], [8.969, 3.258, 11.974], [3.521, 6.551, 10.42], [6.904, 9.934, 12.521], [7.079, 5.138, 6.205], [9.435, 9.064, 12.367], [1.261, 4.443, 6.512], [2.432, 1.955, 12.945], [0.442, 7.311, 6.453], [4.627, 9.671, 11.052], [1.574, 8.473, 6.719], [0.241, 3.421, 5.711], [9.214, 2.897, 6.027], [9.297, 3.379, 14.645], [8.537, 1.519, 5.368], [8.112, 7.9, 6.035], [5.745, 7.101, 8.793], [7.882, 7.853, 7.656], [10.353, 6.924, 7.904], [9.652, 4.291, 9.754], [10.276, 9.514, 16.892], [1.975, 7.161, 10.628], [0.542, 8.965, 12.774], [8.581, 2.587, 13.439], [0.892, 6.01, 10.275], [7.291, 6.694, 8.645], [4.309, 4.074, 6.941], [4.881, 1.158, 12.833], [8.341, 10.013, 13.232], [3.362, 9.729, 8.45], [4.557, 2.524, 7.253], [8.149, 4.062, 5.643], [8.451, 0.153, 7.517], [8.473, 1.536, 8.385], [1.428, 7.768, 12.054], [3.918, 10.465, 9.838], [7.405, 5.312, 7.796], [1.652, 8.339, 9.538], [3.285, 7.091, 8.017], [7.002, 2.208, 8.455], [9.685, 7.836, 5.6], [4.403, 2.759, 16.53], [9.774, 2.899, 10.622], [8.153, 6.681, 9.962], [4.639, 9.067, 13.677], [1.147, 10.368, 12.284], [9.747, 8.74, 15.583], [1.759, 1.26, 11.68], [9.041, 1.596, 9.894], [9.245, 7.371, 16.275], [4.376, 4.826, 8.375], [3.956, 2.414, 13.398], [4.282, 3.843, 12.808], [6.01, 2.808, 16.483], [0.067, 5.461, 9.0], [0.984, 4.418, 8.132], [2.732, 0.878, 10.439], [3.817, 2.493, 15.021], [9.368, 2.627, 7.625], [0.445, 8.632, 14.375], [7.318, 6.586, 5.47], [1.026, 5.926, 5.874], [5.529, 4.662, 6.015], [6.866, 9.861, 20.365], [3.809, 6.385, 22.809], [6.296, 1.139, 24.568], [3.809, 9.885, 22.811], [6.46, 2.821, 20.56], [6.338, 6.386, 22.612], [1.091, 6.381, 22.633], [7.672, 4.468, 20.296], [6.295, 4.637, 24.566], [3.496, 1.131, 24.629], [0.037, 1.061, 21.006], [8.736, 8.133, 24.632], [1.05, 4.632, 24.589], [6.296, 8.142, 24.562], [9.065, 2.878, 22.817], [10.446, 3.146, 18.85], [4.093, 0.933, 19.217], [3.922, 8.115, 19.5], [5.179, 1.077, 21.006], [2.423, 4.404, 20.218], [2.381, 8.057, 20.878], [6.338, 9.892, 22.608], [2.348, 6.382, 24.212], [3.837, 1.468, 17.33], [1.415, 6.225, 20.37], [7.405, 3.899, 15.608], [10.183, 1.13, 23.112], [9.196, 4.79, 18.991], [7.589, 9.883, 24.196], [2.839, 6.485, 18.885], [1.092, 9.883, 22.631], [5.328, 6.494, 18.943], [10.445, 4.703, 20.989], [2.347, 2.881, 24.212], [6.617, 5.553, 15.033], [10.18, 4.63, 23.114], [3.806, 4.144, 17.18], [7.588, 6.383, 24.199], [2.347, 9.882, 24.213], [9.065, 9.881, 22.815], [7.718, 8.142, 20.944], [2.413, 1.416, 20.199], [6.34, 2.881, 22.609], [0.974, 2.843, 20.48], [2.751, 9.75, 18.988], [7.613, 1.279, 20.142], [7.588, 2.88, 24.198], [3.496, 8.132, 24.628], [4.927, 4.635, 23.093], [4.12, 4.798, 19.108], [6.717, 6.474, 20.474], [1.093, 2.877, 22.63], [3.811, 2.884, 22.813], [9.366, 8.118, 18.4], [1.377, 9.971, 20.534], [5.173, 8.032, 21.022], [4.926, 8.136, 23.09], [4.928, 1.135, 23.092], [7.993, 9.482, 18.672], [1.052, 8.134, 24.589], [8.734, 4.63, 24.63], [0.126, 6.282, 18.839], [10.181, 8.133, 23.114], [8.08, 6.598, 18.875], [5.183, 4.745, 20.956], [5.281, 9.74, 19.053], [1.052, 1.134, 24.589], [8.738, 1.129, 24.631], [8.498, 4.306, 17.234], [9.066, 6.382, 22.82], [3.495, 4.634, 24.627], [10.483, 8.724, 19.998], [0.983, 4.672, 16.124], [8.79, 1.215, 17.691], [8.958, 1.005, 13.267], [7.046, 2.876, 13.761], [6.153, 3.649, 10.91], [2.88, 9.832, 15.735], [8.464, 9.393, 14.738], [8.561, 6.192, 12.843], [6.472, 7.539, 16.432], [5.029, 2.877, 19.168], [4.274, 5.809, 14.196], [9.338, 8.928, 9.673]]}, "structure_after_r2SCAN": {"cell_angstrom": [10.5, 10.5, 30.0], "elements": "Si Si Si O O Si O Si O O O O O Si O Si O Si O O O Si O O Si O O O O O Si Si Si O Si Si O Si O O O O Si O Si O O O O O Si Si O O O Si Si O O O Si O O Si O O O O O O O O Hf O O O Hf O O O O O O O O O O O Hf Hf O O O O Hf O Hf Hf Hf Hf Hf O O O O Hf O Hf O Hf Hf O O O O Hf O O Hf O Hf Hf Hf O O Hf Hf O Hf Hf O O O O Hf O O O O O O O O O Cs Tl O O Cs Cs O Cs Tl O Tl Tl", "tags": "100000100111101010100010000011111100110000011010001111111110111101101000122212212212222111111221112121211212122211211122211221112212212111221221111111111111", "positions_angstrom": [[5.278, 9.891, 12.543], [4.351, 6.326, 8.951], [2.448, 8.462, 8.102], [2.838, 4.144, 6.262], [7.627, 9.33, 5.404], [5.653, 1.527, 7.852], [5.134, 0.812, 9.16], [7.677, 0.293, 6.099], [6.146, 0.677, 6.532], [0.791, 2.292, 10.906], [9.068, 3.208, 11.948], [3.536, 6.527, 10.409], [6.973, 9.819, 12.461], [7.079, 5.138, 6.205], [9.5, 8.938, 12.318], [1.261, 4.443, 6.512], [2.468, 1.915, 12.876], [0.442, 7.311, 6.453], [4.695, 9.552, 10.969], [1.574, 8.473, 6.719], [0.241, 3.421, 5.711], [9.214, 2.897, 6.027], [9.378, 3.186, 14.578], [8.537, 1.519, 5.368], [8.112, 7.9, 6.035], [5.745, 7.101, 8.793], [7.882, 7.853, 7.656], [10.353, 6.924, 7.904], [9.659, 4.28, 9.74], [10.408, 9.363, 16.852], [2.001, 7.139, 10.618], [0.607, 8.936, 12.724], [8.658, 2.437, 13.355], [0.912, 5.996, 10.263], [7.291, 6.694, 8.645], [4.309, 4.074, 6.941], [4.892, 0.985, 12.75], [8.41, 9.905, 13.172], [3.362, 9.729, 8.45], [4.557, 2.524, 7.253], [8.149, 4.062, 5.643], [8.451, 0.153, 7.517], [8.473, 1.536, 8.385], [1.508, 7.733, 12.05], [3.974, 10.418, 9.826], [7.405, 5.312, 7.796], [1.656, 8.318, 9.532], [3.285, 7.091, 8.017], [7.002, 2.208, 8.455], [9.685, 7.836, 5.6], [4.508, 2.554, 16.425], [9.833, 2.876, 10.582], [8.183, 6.659, 9.943], [4.73, 8.854, 13.562], [1.162, 10.329, 12.158], [9.853, 8.659, 15.521], [1.801, 1.228, 11.614], [9.064, 1.58, 9.876], [9.366, 7.239, 16.102], [4.376, 4.826, 8.375], [4.028, 2.28, 13.309], [4.392, 3.701, 12.722], [6.114, 2.526, 16.35], [0.064, 5.464, 9.002], [0.984, 4.418, 8.132], [2.81, 0.853, 10.406], [3.896, 2.347, 14.92], [9.368, 2.627, 7.625], [0.556, 8.649, 14.321], [7.318, 6.586, 5.47], [1.026, 5.926, 5.874], [5.529, 4.662, 6.015], [6.99, 9.656, 20.215], [3.975, 6.194, 22.65], [6.463, 0.947, 24.409], [3.976, 9.693, 22.652], [6.61, 2.622, 20.406], [6.505, 6.194, 22.452], [1.258, 6.19, 22.474], [7.825, 4.277, 20.166], [6.462, 4.445, 24.407], [3.663, 0.94, 24.47], [0.19, 0.872, 20.84], [8.902, 7.941, 24.473], [1.217, 4.44, 24.43], [6.462, 7.95, 24.402], [9.232, 2.687, 22.658], [10.607, 2.97, 18.684], [4.231, 0.742, 19.072], [4.062, 7.928, 19.362], [5.333, 0.882, 20.843], [2.568, 4.214, 20.061], [2.546, 7.866, 20.736], [6.504, 9.7, 22.448], [2.514, 6.191, 24.053], [3.884, 1.28, 17.198], [1.563, 6.039, 20.216], [7.492, 3.673, 15.542], [10.35, 0.938, 22.953], [9.346, 4.599, 18.87], [7.755, 9.692, 24.037], [2.986, 6.297, 18.74], [1.259, 9.692, 22.472], [5.477, 6.294, 18.793], [10.596, 4.518, 20.824], [2.514, 2.689, 24.053], [6.722, 5.334, 14.972], [10.347, 4.438, 22.955], [3.968, 3.975, 17.036], [7.755, 6.191, 24.04], [2.514, 9.691, 24.054], [9.232, 9.689, 22.656], [7.895, 7.94, 20.763], [2.563, 1.236, 20.054], [6.507, 2.69, 22.45], [1.123, 2.651, 20.327], [2.894, 9.56, 18.85], [7.756, 1.078, 19.984], [7.755, 2.688, 24.039], [3.662, 7.941, 24.469], [5.094, 4.443, 22.934], [4.268, 4.606, 18.979], [6.875, 6.279, 20.322], [1.259, 2.685, 22.471], [3.978, 2.692, 22.654], [9.502, 7.936, 18.31], [1.527, 9.796, 20.393], [5.357, 7.869, 20.853], [5.092, 7.945, 22.931], [5.095, 0.943, 22.933], [8.103, 9.276, 18.517], [1.218, 7.942, 24.43], [8.901, 4.438, 24.471], [0.266, 6.104, 18.692], [10.348, 7.941, 22.955], [8.21, 6.397, 18.69], [5.336, 4.548, 20.794], [5.415, 9.552, 18.875], [1.219, 0.942, 24.43], [8.905, 0.937, 24.472], [8.574, 4.089, 17.144], [9.232, 6.19, 22.661], [3.661, 4.442, 24.468], [10.63, 8.542, 19.884], [1.132, 4.288, 16.032], [8.847, 1.038, 17.57], [9.062, 0.879, 13.096], [7.119, 2.691, 13.646], [6.303, 3.804, 10.916], [3.071, 9.483, 15.731], [8.568, 9.344, 14.693], [8.764, 6.077, 12.975], [6.632, 7.371, 16.445], [5.177, 2.682, 19.009], [4.402, 5.621, 14.241], [9.334, 8.935, 9.704]]}, "run_times": ["melt and quench of 2 cells with the learned potential PET-MAD, 64 runs (156 atoms): 1,880 to 4,487 s each on 4 vCPUs (AMD EPYC, Intel Xeon).", "r²SCAN relaxation, 124 runs (156 atoms): 123 to 1,184 s each on 16 vCPUs (AMD EPYC, Intel Xeon).", "HSE06 single point, 4 runs (156 atoms): 455 to 1,571 s each on 16 vCPUs (AMD EPYC, Intel Xeon)."]}